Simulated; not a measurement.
{"formula": "Y4NBr3Cl2", "space_group": "C2/m", "property": "orbital make-up of the electronic states", "method": {"name": "r²SCAN+rVV10, with Löwdin's projections of the states", "program": "our DFT code", "known_error": "In our tests on 61 crystals, our DFT code and VASP agreed within 0.05 eV on a centre and 1 point on a share nine times in ten, but another choice of orbitals often changes a share by 10 to 60% of itself, and typically moves a centre by 0.1 eV, or by 0.3 for an early metal's d and 0.7 for a metal's p."}, "notes": ["Our DFT code projects the states on free atoms' orbitals, made orthogonal by Löwdin's method, and our own script averages over energy, so counts and shares are approximate.", "A shell's centre is the mean energy of the middle 80% of its filled states, over all its element's atoms, and its marks are the means around their 10% and 90% points. Its count includes its share of the bonds, so a formally empty shell has one too.", "What a shell has below the lowest energy that is counted, as in the 2s bands of N, O and F, is left out, so its count can be short.", "Energies are from the Fermi level, and states are counted down to −12 eV. A shell may have gaps between its marks, so its centre is a mean and needn't be a level. Weight in a distant band can pull a mark far out, and the centre too.", "Densities of states are of both spins, and are converged to about 5%, except beside narrow peaks and in dips. Those at the Fermi level are averaged over about 0.1 eV, so beside a steep edge they take in its tail.", "The rest of the states lies in shells that aren't named, such as most elements' outer s, or in no orbital, as between the atoms. Most metals' empty p shells aren't projected on, so their neighbours' counts and shares take in part of that weight.", "The d shell of Y is wide enough to take in part of the neighbours' states, so its weight in the filled states and at the Fermi level can be too high.", "These states are calculated without spin–orbit coupling, which would split Br 4p."], "caution": "The crystal's structure or ground state is in some doubt; see the notes after the results.", "values": {"filled_shells": {"Y 4d": {"electrons_per_atom": 1.9, "centre_eV": -3.27, "lower_mark_eV": -6.8, "upper_mark_eV": -0.4}, "N 2p": {"electrons_per_atom": 4.1, "centre_eV": -4.48, "lower_mark_eV": -4.9, "upper_mark_eV": -4.3}, "Br 4p": {"electrons_per_atom": 5.3, "centre_eV": -5.94, "lower_mark_eV": -7.1, "upper_mark_eV": -4.7}, "Cl 3p": {"electrons_per_atom": 5.4, "centre_eV": -6.13, "lower_mark_eV": -7.0, "upper_mark_eV": -5.4}}, "states_at_the_fermi_level_per_eV_per_atom": 0.068, "mean_states_per_eV_per_atom_in_ranges_from_the_fermi_level": {"−1.5 to 0 eV": 0.27, "−0.3 to 0 eV": 0.14, "0 to 0.3 eV": 0.12, "0 to 1.5 eV": 0.38}, "shares_at_the_fermi_level_percent": {"Y 4d": 90, "Br 4p": 3, "Cl 3p": 2, "N 2p": 1, "the rest": 4}, "states_at_the_fermi_level_per_eV_per_atom_of_its_element": {"Y 4d": 0.15, "N 2p": 0.008, "Br 4p": 0.008, "Cl 3p": 0.005}}, "structure": {"cell": {"a": 17.022, "b": 3.694, "c": 7.864, "beta": 103.8}, "sites": [["Y", "4i", 0.1412, 0, 0.0761], ["Y", "4i", 0.5006, 0, 0.2012], ["N", "2a", 0, 0, 0], ["Br", "2c", 0, 0, 0.5], ["Br", "4i", 0.3279, 0, 0.1844], ["Cl", "4i", 0.337, 0, 0.6624]], "relaxed_in": "r²SCAN+rVV10", "starting_structure": "a calculated one from the Open Quantum Materials Database"}, "ground_state": {"method": "r²SCAN+rVV10", "program": "our DFT code", "energy_above_hull_meV_per_atom": 43, "magnetic_order": "none"}, "notes_on_the_results": {"notes": ["Within 1.5 eV of the Fermi level the density of states, per eV and atom and averaged over about 0.1 eV, is highest (0.69) at +1.45 eV. Unaveraged, it is under 0.002, as in a gap or a very light band, from about −4.07 to −1.43 eV.", "The remaining notes are on the crystal's structure and ground state.", "The ground state's bands, in r²SCAN+rVV10, touch or overlap only slightly, and that functional can close a real gap."]}, "run_times": {"this_property": ["Our DFT code, r²SCAN+rVV10 single point with density of states (10 atoms, 256 k-points, 2,916-point k-mesh for the density of states): 2.1 min on 16 vCPUs (Intel Xeon)."]}}